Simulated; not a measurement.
{"formula": "PtF4", "space_group": "P2/c", "property": "spin–orbit splittings at the band edges", "method": {"name": "r²SCAN with spin–orbit coupling", "program": "dft", "known_error": "In our tests on 11 semiconductors with no atom heavier than tellurium, r²SCAN's split-off energies were typically 5% under the measured ones (in Carrier and Wei, arXiv:cond-mat/0403409), while its gaps are usually too narrow, and its spin splittings have had only one test against measurement (Sakano et al., arXiv:1205.3005)."}, "notes": ["The bands, and so the gap, were made self-consistent with spin–orbit coupling, with no atom moved.", "The crystal has an inversion, which with time reversal keeps every level twofold, so no band's spins are split.", "Coordinates of k are in the reciprocal axes of the conventional cell.", "The remaining notes are on the crystal's structure and ground state.", "In our tests on compounds of Rh, Ir, Pd, Pt or Au with oxygen or a halogen, the gap in r²SCAN+rVV10 was typically 30 to 50% narrower than HSE06's, which may itself be too wide."], "values": {"r²SCAN_gap_without_the_coupling_eV": 1.9, "r²SCAN_gap_with_the_coupling_eV": 1.93, "valence_top_at": "zone-boundary point k = (0.5, 0.5, 0)", "conduction_bottom_at": "near k = (0.33, 0, −0.12)", "valence_spin_splitting_meV": 0, "valence_spin_splitting_coefficient_α_eV_Å": 0, "conduction_spin_splitting_meV": 0, "conduction_spin_splitting_coefficient_α_eV_Å": 0}, "structure": {"cell": {"a": 4.831, "b": 5.434, "c": 5.453, "beta": 111.54}, "sites": [["Pt", "2e", 0, 0.1338, 0.25], ["F", "4g", 0.2374, 0.1225, 0.0232], ["F", "4g", 0.2411, 0.3633, 0.491]], "relaxed_in": "r²SCAN+rVV10", "starting_structure": "a calculated one from the Open Quantum Materials Database"}, "ground_state": {"method": "r²SCAN+rVV10", "program": "dft", "energy_above_hull_meV_per_atom": 70, "magnetic_order": "none"}, "notes_on_the_results": {"notes": ["Without the coupling, neither edge is a threefold level that lies clear of the other bands, so no split-off energy is given.", "The remaining notes are on the crystal's structure and ground state.", "The crystal lies 70 meV per atom above another structure of this formula, a measured one (COD 4030430) in space group Fdd2."]}, "run_times": {"this_property": ["r²SCAN single point, 2 runs (10 atoms): 7 s (280 k-points) and 11 s (72 k-points) on 4 vCPUs.", "r²SCAN single point with band energies (10 atoms, 72 k-points, bands at 163 k-points): 5 s on 16 vCPUs (AMD EPYC).", "r²SCAN single point with band energies, 2 runs (10 atoms, 72 k-points): 5 s (bands at 48 k-points) and 11 s (bands at 11 k-points) on 4 vCPUs.", "r²SCAN+SOC single point with band energies (10 atoms, 72 k-points, with a search for the band edges over many further k-points): 8 s on 16 vCPUs (AMD EPYC).", "Together these used 5.7 vCPU-minutes."]}}